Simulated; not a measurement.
{"formula": "Sr2NiSn2", "space_group": "C2/m", "property": "orbital make-up of the electronic states", "method": {"name": "r²SCAN, with Löwdin's projections of the states", "program": "our DFT code", "known_error": "In our tests on 61 crystals, our DFT code and VASP agreed within 0.05 eV on a centre and 1 point on a share nine times in ten, but another choice of orbitals often changes a share by 10 to 60% of itself, and typically moves a centre by 0.1 eV, or by 0.3 for an early metal's d and 0.7 for a metal's p."}, "notes": ["Our DFT code projects the states on free atoms' orbitals, made orthogonal by Löwdin's method, and our own script averages over energy, so counts and shares are approximate.", "A shell's centre is the mean energy of the middle 80% of its filled states, over all its element's atoms, and its marks are the means around their 10% and 90% points. Its count includes its share of the bonds, so a formally empty shell has one too.", "Energies are from the Fermi level, and states are counted down to −12 eV, or −17 for Sn 5s and Sn 5p. A shell may have gaps between its marks, so its centre is a mean and needn't be a level. Weight in a distant band can pull a mark far out, and the centre too.", "Densities of states are of both spins, and are converged to about 5%, except beside narrow peaks and in dips. Those at the Fermi level are averaged over about 0.1 eV, so beside a steep edge they take in its tail.", "The rest of the states lies in shells that aren't named, such as most elements' outer s, or in no orbital, as between the atoms. Most metals' empty p shells aren't projected on, so their neighbours' counts and shares take in part of that weight.", "The empty d shell of Sr is projected on for the shares, and not for the counts.", "The d shell of Sr is wide enough to take in part of the neighbours' states, so its weight at the Fermi level can be too high.", "These states are calculated without spin–orbit coupling, which would split Sn 5p."], "values": {"filled_shells": {"Ni 3d": {"electrons_per_atom": 9.0, "centre_eV": -1.47, "lower_mark_eV": -2.3, "upper_mark_eV": -0.7}, "Sn 5s": {"electrons_per_atom": 1.6, "centre_eV": -7.15, "lower_mark_eV": -8.4, "upper_mark_eV": -4.1}, "Sn 5p": {"electrons_per_atom": 3.5, "centre_eV": -1.89, "lower_mark_eV": -3.9, "upper_mark_eV": -0.4}}, "states_at_the_fermi_level_per_eV_per_atom": 0.63, "mean_states_per_eV_per_atom_in_ranges_from_the_fermi_level": {"−1.5 to 0 eV": 1.13, "−0.3 to 0 eV": 0.73, "0 to 0.3 eV": 0.55, "0 to 1.5 eV": 0.5}, "shares_at_the_fermi_level_percent": {"Sn 5p": 37, "Sr 4d": 29, "Ni 3d": 25, "Sn 5s": 2, "the rest": 7}, "states_at_the_fermi_level_per_eV_per_atom_of_its_element": {"Sr 4d": 0.45, "Ni 3d": 0.77, "Sn 5s": 0.032, "Sn 5p": 0.59}}, "structure": {"cell": {"a": 11.895, "b": 4.64, "c": 11.519, "beta": 118.14}, "sites": [["Sr", "4i", 0.0038, 0, 0.1639], ["Sr", "4i", 0.1883, 0, 0.6102], ["Ni", "4i", 0.2858, 0, 0.1514], ["Sn", "4i", 0.3189, 0, 0.9382], ["Sn", "4i", 0.4934, 0, 0.628]], "relaxed_in": "r²SCAN", "starting_structure": "a calculated one from the Alexandria database"}, "ground_state": {"method": "r²SCAN", "program": "our DFT code", "energy_above_hull_meV_per_atom": 85, "magnetic_order": "none"}, "notes_on_the_results": {"notes": ["Within 1.5 eV of the Fermi level the density of states, per eV and atom and averaged over about 0.1 eV, is highest (2.11) at the lower end of that range. Within 1.5 eV of the Fermi level it is lowest (0.33) at +0.50 eV."]}, "run_times": {"this_property": ["Our DFT code, r²SCAN single point with density of states, 2 runs (10 atoms, 9×9×9 k-mesh, 16×16×16 k-mesh for the density of states): 2.3 to 2.4 min each on 16 vCPUs (AMD EPYC).", "Of these, the runs added for the analysis of the shells (methods run: r²SCAN) used 36 vCPU-minutes.", "Of these, the runs added for the analysis of the Fermi level (methods run: r²SCAN) used 38 vCPU-minutes.", "A calculation may also rest on runs that weren't added for it."]}}